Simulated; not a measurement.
{"formula": "LiV2O5", "space_group": "Pmn2_1", "property": "electronic permittivity and Born charges", "method": {"name": "HSE06 perturbation theory, with the ions held, on the structure from r²SCAN+U (U = 1 eV on V), in its magnetic order and averaged over that order's domains", "program": "dft", "known_error": "In our tests of HSE06 on 15 magnetic insulators, beside four in which it gave no value or didn't finish, the electronic permittivity was typically 6% from the measured one, and no crystal's mean error was much over 10%, except in two compounds of Eu, whose values were 20 and 51% too high."}, "notes": ["The indices and the reflectance, at normal incidence, hold well below the gap and above the vibrations, and the polarisability is by Clausius and Mossotti's relation. A single permittivity is a mean over directions, and the single index and the reflectance follow from the mean electronic permittivity. The principal indices are listed lowest first, and the birefringence is their spread.", "Tensors have x along a and y in the plane of a and b, and a Born tensor is that of the atom at its site's listed position, with a row for each direction of the field. An element's sites are numbered in the structure's order.", "The structure's stability wasn't tested in HSE06.", "The remaining notes are on the crystal's structure and ground state.", "r²SCAN+U can choose the wrong magnetic order, or give one to a crystal that really has none.", "A U can give moments to a compound with one d electron that really has none, as it does the metal SrVO₃, and VO₂, whose ions really pair."], "caution": "Some of these results are doubtful; see the notes after them.", "structure": {"cell": {"a": 3.522, "b": 4.712, "c": 11.373}, "sites": [["Li", "2a", 0, 0.1918, 0], ["V", "2a", 0, 0.3599, 0.4009], ["V", "2a", 0, 0.416, 0.7009], ["O", "2a", 0, 0.0205, 0.4277], ["O", "2a", 0, 0.0791, 0.6944], ["O", "2a", 0, 0.4593, 0.2311], ["O", "2a", 0, 0.4949, 0.8761], ["O", "2a", 0, 0.5257, 0.5536]], "relaxed_in": "r²SCAN+U (U = 1 eV on V)", "starting_structure": "a calculated one from the Materials Project"}, "values": {"electronic_permittivity": 4.11, "refractive_index": 2.03, "principal_refractive_indices": [1.845, 2.02, 2.201], "birefringence": 0.356, "reflectance_below_the_gap": 0.115, "electronic_polarisability_Å3_per_formula_unit": 11.5, "electronic_permittivity_tensor": [[4.08, 0, 0], [0, 3.4, 0], [0, 0, 4.84]], "born_charges_e": [{"site": "Li", "mean": 1.26, "tensor": [[1.16, 0, 0], [0, 1.46, 0.02], [0, 0.15, 1.16]]}, {"site": "V1", "mean": 3.58, "tensor": [[3.7, 0, 0], [0, 3.34, -0.18], [0, -0.53, 3.7]]}, {"site": "V2", "mean": 4.45, "tensor": [[5.3, 0, 0], [0, 3.07, -0.21], [0, -0.43, 4.99]]}, {"site": "O1", "mean": -1.48, "tensor": [[-0.91, 0, 0], [0, -2.66, 0.23], [0, 0.25, -0.89]]}, {"site": "O2", "mean": -1.1, "tensor": [[-0.56, 0, 0], [0, -2.23, 0.01], [0, 0.22, -0.51]]}, {"site": "O3", "mean": -2.41, "tensor": [[-4.18, 0, 0], [0, -0.86, 0.37], [0, 0.71, -2.19]]}, {"site": "O4", "mean": -2.29, "tensor": [[-3.45, 0, 0], [0, -1.02, -0.17], [0, -0.49, -2.41]]}, {"site": "O5", "mean": -2.01, "tensor": [[-1.07, 0, 0], [0, -1.1, 0.18], [0, 0.63, -3.84]]}]}, "ground_state": {"method": "r²SCAN+U", "program": "dft", "energy_above_hull_meV_per_atom": 52, "magnetic_order": "antiferromagnetic"}, "notes_on_the_results": {"notes": ["Where the gap without exact exchange is narrow or closed, as it is here, HSE06's electronic permittivity can be far off.", "The remaining notes are on the crystal's structure and ground state.", "The crystal lies 52 meV per atom above another structure of this formula, one from the Materials Project in space group Pnma."]}, "run_times": {"this_property": ["HSE06 single point (32 atoms, 20 k-points, spin-polarised): 15 min on 16 vCPUs (AMD EPYC).", "HSE06 DFPT permittivity and Born charges with their ground state (32 atoms, 20 k-points, further k-points of its own for the field's response, spin-polarised): 13 min on 32 vCPUs (AMD EPYC).", "Together these used 11 vCPU-hours."]}}